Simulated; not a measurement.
{"formula": "AgZn3Al4", "space_group": "C2/m", "property": "orbital make-up of the electronic states", "method": {"name": "r²SCAN, with Löwdin's projections of the states", "program": "our DFT code", "known_error": "In our tests on 61 crystals, our DFT code and VASP agreed within 0.05 eV on a centre and 1 point on a share nine times in ten, but another choice of orbitals often changes a share by 10 to 60% of itself, and typically moves a centre by 0.1 eV, or by 0.3 for an early metal's d and 0.7 for a metal's p."}, "notes": ["Our DFT code projects the states on free atoms' orbitals, made orthogonal by Löwdin's method, and our own script averages over energy, so counts and shares are approximate.", "A shell's centre is the mean energy of the middle 80% of its filled states, over all its element's atoms, and its marks are the means around their 10% and 90% points. Its count includes its share of the bonds, so a formally empty shell has one too.", "In our tests against measurement (in arXiv:1505.05245 and arXiv:2007.11150), r²SCAN put the d states of Zn and Cd 1.6 to 3.2 eV too high.", "Energies are from the Fermi level, and states are counted down to −12 eV, or −17 for Zn 3d and Al 3p. A shell may have gaps between its marks, so its centre is a mean and needn't be a level. Weight in a distant band can pull a mark far out, and the centre too.", "Densities of states are of both spins, and are converged to about 5%, except beside narrow peaks and in dips. Those at the Fermi level are averaged over about 0.1 eV, so beside a steep edge they take in its tail."], "caution": "Some of these results are doubtful; see the notes after them.", "structure": {"cell": {"a": 19.309, "b": 2.826, "c": 4.729, "beta": 105.41}, "sites": [["Ag", "2a", 0, 0, 0], ["Zn", "2d", 0, 0.5, 0.5], ["Zn", "4i", 0.3748, 0, 0.0465], ["Al", "4i", 0.1243, 0, 0.4594], ["Al", "4i", 0.2481, 0, 0.2485]], "relaxed_in": "r²SCAN", "starting_structure": "a calculated one from the Alexandria database"}, "values": {"filled_shells": {"Ag 4d": {"electrons_per_atom": 9.8, "centre_eV": -5.68, "lower_mark_eV": -7.0, "upper_mark_eV": -4.5}, "Zn 3d": {"electrons_per_atom": 10.0, "centre_eV": -7.98, "lower_mark_eV": -8.4, "upper_mark_eV": -7.4}, "Al 3p": {"electrons_per_atom": 2.5, "centre_eV": -4.49, "lower_mark_eV": -8.9, "upper_mark_eV": -0.9}}, "states_at_the_fermi_level_per_eV_per_atom": 0.33, "mean_states_per_eV_per_atom_in_ranges_from_the_fermi_level": {"−1.5 to 0 eV": 0.31, "−0.3 to 0 eV": 0.32, "0 to 0.3 eV": 0.32, "0 to 1.5 eV": 0.32}, "shares_at_the_fermi_level_percent": {"Al 3p": 43, "Ag 4d": 2, "Zn 3d": 1, "the rest": 54}, "states_at_the_fermi_level_per_eV_per_atom_of_its_element": {"Ag 4d": 0.054, "Zn 3d": 0.012, "Al 3p": 0.28}}, "ground_state": {"method": "r²SCAN", "program": "our DFT code", "energy_above_hull_meV_per_atom": 56, "magnetic_order": "none"}, "notes_on_the_results": {"notes": ["Within 1.5 eV of the Fermi level the density of states, per eV and atom and averaged over about 0.1 eV, is highest (0.36) at the upper end of that range. Within 1.5 eV of the Fermi level it is lowest (0.25) at the lower end of that range.", "The rest of the states lies in shells that aren't named, such as most elements' outer s, or in no orbital, as between the atoms. At the Fermi level it is so large that the named shells are a poor description. Most metals' empty p shells aren't projected on, so their neighbours' counts and shares take in part of that weight."]}, "run_times": {"this_property": ["Our DFT code, r²SCAN single point with density of states (8 atoms, 1,352 k-points, 7,406-point k-mesh for the density of states): 56 s on 16 vCPUs (AMD EPYC)."]}}